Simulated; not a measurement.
{"formula": "Sr2IrN2", "space_group": "I4/mmm", "property": "magnetic ground state among collinear orders", "method": {"name": "r²SCAN", "program": "dft", "known_error": "On metals with no moment on V to Ni or in an f shell in our tests, it told rightly whether a magnet has a net moment or is an antiferromagnet in 4 of 7, gave moments to 7 of 18 that have no magnetic order, and made weak magnets' moments several times too large. Its competing phases and elements may have used one too. Put on one zero, their energies agreed within 0.13 meV per atom in nine of ten, but about one magnetic run in fifty ended in another state."}, "notes": ["The moments are spins alone, and a site's is that within a sphere whose radius is about 0.4 of its atom's shortest bond.", "The values with spin–orbit coupling rest on a further run, with no atom moved and the spins started along c. All the others leave it out."], "caution": "Some of these results are doubtful; see the notes after them.", "structure": {"cell": {"a": 3.904, "c": 12.531}, "sites": [["Sr", "4e", 0, 0, 0.3556], ["Ir", "2a", 0, 0, 0], ["N", "4e", 0, 0, 0.1474]], "relaxed_in": "r²SCAN", "starting_structure": "a calculated one, made by putting other elements into a structure from the Materials Project or the Crystallography Open Database and relaxing it with the learned potential PET-OMat"}, "values": {"magnetic_order": "antiferromagnetic", "kind_of_order_is_decided_in_this_method": true, "net_moment_μB_per_formula_unit": 0.0, "site_moments_μB": {"Ir": [0.21, -0.21], "N": [0.06, -0.06]}, "with_spin_orbit": {"sizes_of_spin_moments_μB": {"Ir": 0.2}}, "without_it_on_the_same_k_points": {"sizes_of_spin_moments_μB": {"Ir": 0.21}}, "list_of_orders": [{"order": "the ground state's order (spins opposed in none of the Ir–Ir pairs at 3.90 Å and all at 6.85 Å)", "energy_meV_per_magnetic_atom": -1.6}, {"order": "parallel spins", "energy_meV_per_magnetic_atom": 0}, {"order": "spins opposed in half of the Ir–Ir pairs at 3.90 Å and half at 6.85 Å", "energy_meV_per_magnetic_atom": 7.7}, {"order": "spins opposed in 3/4 of the Ir–Ir pairs at 3.90 Å and half at 6.85 Å", "energy_meV_per_magnetic_atom": 8.3}]}, "ground_state": {"method": "r²SCAN", "program": "dft", "energy_above_hull_meV_per_atom": 0}, "notes_on_the_results": {"notes": ["By their coarse meshes of k-points, the list's energies can be several meV off.", "Spins are parallel out to 5.52 Å, and opposed in all of the Ir–Ir pairs at 6.85 Å and in none at 7.81 Å. The spins form alternating (001) layers, 6.3 Å apart. DFT often gives a metal weak moments that the real one lacks, so this one's may not be real.", "This is the lowest state found from six collinear starts. The list's distances and energies, per Ir, are from rougher runs with fewer k-points, on the structure relaxed from parallel spins. With the full k-points, and relaxed only where that promised a gain, this state lies 4.9 meV per Ir below parallel spins. Relaxing this order promised next to no gain, so its structure is the one to which the parallel start relaxed. The list leaves out the state without moments, which lies at +14.6."]}}